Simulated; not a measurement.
{"formula": "C13H7ClN2O2", "space_group": "P-1", "property": "electric field gradients and quadrupole couplings", "method": {"name": "r²SCAN+rVV10", "program": "dft", "known_error": "In our tests on 74 crystals, 83 quadrupole couplings of various elements lay typically 10% from the measured ones, and within 25% four times in five, though small ones can be far off."}, "notes": ["The gradients are for atoms at rest. Vzz is the tensor's principal value of largest size. A coupling is the size of eQVzz/h, for the isotope's tabulated quadrupole moment Q (Stone, IAEA, INDC(NDS)-0833, 2021). A site's number counts its element's sites in the structure's order.", "Our tests had no ²H, and no ¹⁴N in a molecule. Where water or a CH₃, NH₃ or NH₄ group turns, a measured coupling is an average, and can be far smaller.", "The remaining notes are on the crystal's structure and ground state.", "In a crystal of molecules, the gap in r²SCAN+rVV10 was typically 35 to 45% narrower than by G₀W₀ in our tests."], "caution": "Some of these results are doubtful; see the notes after them.", "values": {"sites": {"C1": {"Vzz_1e21_V_per_m2": 2.73, "asymmetry": 0.74}, "C2": {"Vzz_1e21_V_per_m2": 3.36, "asymmetry": 0.06}, "C3": {"Vzz_1e21_V_per_m2": 3.49, "asymmetry": 0.1}, "C4": {"Vzz_1e21_V_per_m2": 3.28, "asymmetry": 0.07}, "C5": {"Vzz_1e21_V_per_m2": -3.47, "asymmetry": 0.78}, "C6": {"Vzz_1e21_V_per_m2": 3.39, "asymmetry": 0.12}, "C7": {"Vzz_1e21_V_per_m2": 2.37, "asymmetry": 0.63}, "C8": {"Vzz_1e21_V_per_m2": -2.28, "asymmetry": 0.09}, "C9": {"Vzz_1e21_V_per_m2": 2.37, "asymmetry": 0.66}, "C10": {"Vzz_1e21_V_per_m2": 3.33, "asymmetry": 0.93}, "C11": {"Vzz_1e21_V_per_m2": 3.37, "asymmetry": 0.87}, "C12": {"Vzz_1e21_V_per_m2": 3.28, "asymmetry": 0.21}, "C13": {"Vzz_1e21_V_per_m2": 2.78, "asymmetry": 0.26}, "H1": {"Vzz_1e21_V_per_m2": 2.78, "asymmetry": 0.09, "isotope": "2H", "quadrupole_coupling_size_MHz": 0.192, "highest_NQR_line_MHz": 0.148}, "H2": {"Vzz_1e21_V_per_m2": 2.87, "asymmetry": 0.06, "isotope": "2H", "quadrupole_coupling_size_MHz": 0.198, "highest_NQR_line_MHz": 0.152}, "H3": {"Vzz_1e21_V_per_m2": 2.85, "asymmetry": 0.05, "isotope": "2H", "quadrupole_coupling_size_MHz": 0.197, "highest_NQR_line_MHz": 0.15}, "H4": {"Vzz_1e21_V_per_m2": 2.87, "asymmetry": 0.04, "isotope": "2H", "quadrupole_coupling_size_MHz": 0.198, "highest_NQR_line_MHz": 0.151}, "H5": {"Vzz_1e21_V_per_m2": 2.8, "asymmetry": 0.03, "isotope": "2H", "quadrupole_coupling_size_MHz": 0.193, "highest_NQR_line_MHz": 0.146}, "H6": {"Vzz_1e21_V_per_m2": 2.8, "asymmetry": 0.06, "isotope": "2H", "quadrupole_coupling_size_MHz": 0.193, "highest_NQR_line_MHz": 0.148}, "H7": {"Vzz_1e21_V_per_m2": 2.8, "asymmetry": 0.08, "isotope": "2H", "quadrupole_coupling_size_MHz": 0.193, "highest_NQR_line_MHz": 0.149}, "O1": {"Vzz_1e21_V_per_m2": -15.7, "asymmetry": 0.07, "isotope": "17O", "quadrupole_coupling_size_MHz": 9.72, "highest_NQR_line_MHz": 2.91}, "O2": {"Vzz_1e21_V_per_m2": -15.9, "asymmetry": 0.11, "isotope": "17O", "quadrupole_coupling_size_MHz": 9.86, "highest_NQR_line_MHz": 2.95}, "N1": {"Vzz_1e21_V_per_m2": -9.78, "asymmetry": 0.23, "isotope": "14N", "quadrupole_coupling_size_MHz": 4.83, "highest_NQR_line_MHz": 3.9}, "N2": {"Vzz_1e21_V_per_m2": -7.11, "asymmetry": 0.18, "isotope": "14N", "quadrupole_coupling_size_MHz": 3.51, "highest_NQR_line_MHz": 2.79}, "Cl": {"Vzz_1e21_V_per_m2": 35.2, "asymmetry": 0.13, "Vzz_axis": "towards a neighbouring C", "isotope": "35Cl", "quadrupole_coupling_size_MHz": 69.5, "highest_NQR_line_MHz": 34.8}}}, "structure": {"cell": {"a": 7.135, "b": 7.916, "c": 10.106, "alpha": 101.6, "beta": 98.23, "gamma": 107.25}, "sites": [["C", "2i", 0.1224, 0.2971, 0.475], ["C", "2i", 0.2331, 0.8665, 0.9127], ["C", "2i", 0.2381, 0.0238, 0.0067], ["C", "2i", 0.2353, 0.7101, 0.9556], ["C", "2i", 0.2425, 0.375, 0.6073], ["C", "2i", 0.2447, 0.0304, 0.1466], ["C", "2i", 0.2449, 0.7186, 0.0942], ["C", "2i", 0.2468, 0.5645, 0.4141], ["C", "2i", 0.2501, 0.8757, 0.1882], ["C", "2i", 0.2489, 0.5769, 0.1684], ["C", "2i", 0.2566, 0.84, 0.3263], ["C", "2i", 0.3671, 0.5566, 0.6437], ["C", "2i", 0.3706, 0.6545, 0.5445], ["H", "2i", 0.0231, 0.1559, 0.4457], ["H", "2i", 0.2231, 0.8637, 0.8042], ["H", "2i", 0.2338, 0.1438, 0.9722], ["H", "2i", 0.2268, 0.5852, 0.8835], ["H", "2i", 0.2404, 0.1511, 0.2173], ["H", "2i", 0.464, 0.6174, 0.7456], ["H", "2i", 0.47, 0.7944, 0.5655], ["O", "2i", 0.2664, 0.9422, 0.4357], ["O", "2i", 0.2578, 0.4265, 0.125], ["N", "2i", 0.1236, 0.392, 0.3801], ["N", "2i", 0.2481, 0.6558, 0.3076], ["Cl", "2i", 0.2384, 0.2446, 0.7264]], "relaxed_in": "r²SCAN+rVV10", "starting_structure": "a measured one from the Crystallography Open Database"}, "ground_state": {"method": "r²SCAN+rVV10", "program": "dft", "energy_above_hull_meV_per_atom": 290, "magnetic_order": "none"}, "notes_on_the_results": {"notes": ["By Löwdin's projections, Cl's p orbital along the axis of Vzz holds 1.27 electrons, and the two across it 1.94 each on average. These counts move charge from anions to cations, so they compare only between sites with like neighbours, and to about 0.03 electron. In our tests such counts followed large changes of a gradient, but not always those of about 10%.", "Where the asymmetry is near 1, Vzz's sign and axis say little.", "The remaining notes are on the crystal's structure and ground state.", "Its volume ends 7% smaller than in the measured structure from which it began. The calculation leaves out thermal and zero-point expansion."]}, "run_times": {"this_property": ["r²SCAN+rVV10 single point with electric field gradients (50 atoms, 96 k-points): 26 s on 16 vCPUs (AMD EPYC).", "r²SCAN+rVV10 single point (50 atoms, 96 k-points): 41 s on 16 vCPUs (AMD EPYC).", "Together these used 18 vCPU-minutes."]}}